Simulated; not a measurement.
{"series": "Core levels after adsorption of fluorinating gases on amorphous Al₂O₃ with 7.2 F per nm²", "what_changes": "the gas", "about": "These values are gathered from the members' own records, and the series may have further members that aren't given here. A pair of members is compared in the methods that have both. The methods disagree on it if two put it in opposite orders, each by more than any stated margin, and it's otherwise too close to tell if one is within that margin. Signs are counted likewise. A percentage is null where the mean size is within the margin. Agreement between methods doesn't show that they're right.", "quantities": [{"quantity": "F 1s binding energy from the clean face's vacuum level, in eV", "methods_and_checks": ["Plane-wave PAW DFT in VASP 6.6.1, as the difference of total energies with and without a core hole, corrected on a surface for the hole's periodic images. Each functional takes the same structure, which r²SCAN+rVV10 in our DFT code relaxed, mostly from a learned potential's proposal. Each element's binding energies are tied to one measured line, so the functionals' agreement on their size shows little, and it's their changes between members that test them. The runs have a frozen core, and on our test molecules r²SCAN's 2p shifts of Al, Si, P and S were on average 6 to 7% larger than all-electron PySCF's, by up to 0.6 eV, and some metals' were off by as large a share or more. A small shift whose initial- and final-state parts nearly cancel can be off by a larger one. A member with unlike atoms of an element gives the sort that its note names. Unless the quantity names an element, that atom can be of another element from one member to the next, as the one that binds comes first. Outside metals each face has its own zero, its vacuum level, so a change of binding energy between faces includes that of their potentials, and spectra wouldn't show it as it stands. Members can differ in their site and coverage, and their own records have the known errors."], "members": [{"member": "HF", "note": "1s of F in HF, bonded to H, and to Al of the surface; its sort is unchecked against measurements", "r²SCAN": 694.22, "HSE06": 694.18, "PBEsol": 694.07}, {"member": "NF3", "note": "1s of F in NF3, bonded to Al of the surface; its own record has a doubt; its sort is unchecked against measurements. Its energy was slow to settle, probably as electrons drifted into a level that the hole pulls down, so every functional's value may include some or all of that transfer. Its values, but for PBEsol's, are from a second start, which stops sooner, with less transfer of electrons, and where a transfer is real the first may be the better.", "HSE06": 692.84, "PBEsol": 692.63}, {"member": "ClF3", "note": "1s of F in ClF3, bonded to Al of the surface; its own record has a doubt; its sort is unchecked against measurements", "r²SCAN": 691.96, "HSE06": 691.88, "PBEsol": 691.96}, {"member": "XeF2", "note": "1s of F in XeF2, bonded to Xe, and to Al of the surface; its own record has a doubt; its sort is unchecked against measurements. Its energy was slow to settle, probably as electrons drifted into a level that the hole pulls down, so every functional's value may include some or all of that transfer. Its values, but for PBEsol's, are from a second start, which stops sooner, with less transfer of electrons, and where a transfer is real the first may be the better.", "HSE06": 692.67, "PBEsol": 692.68}]}, {"quantity": "shift of the named atom's line from the free molecule's, in eV", "methods_and_checks": ["Plane-wave PAW DFT in VASP 6.6.1, as the difference of total energies with and without a core hole, corrected on a surface for the hole's periodic images. Each functional takes the same structure, which r²SCAN+rVV10 in our DFT code relaxed, mostly from a learned potential's proposal. Each element's binding energies are tied to one measured line, so the functionals' agreement on their size shows little, and it's their changes between members that test them. The runs have a frozen core, and on our test molecules r²SCAN's 2p shifts of Al, Si, P and S were on average 6 to 7% larger than all-electron PySCF's, by up to 0.6 eV, and some metals' were off by as large a share or more. A small shift whose initial- and final-state parts nearly cancel can be off by a larger one. A member with unlike atoms of an element gives the sort that its note names. Unless the quantity names an element, that atom can be of another element from one member to the next, as the one that binds comes first. Outside metals each face has its own zero, its vacuum level, so a change of binding energy between faces includes that of their potentials, and spectra wouldn't show it as it stands. Members can differ in their site and coverage, and their own records have the known errors."], "members": [{"member": "HF", "note": "1s of F in HF, bonded to H, and to Al of the surface; counted from free HF's F bonded to H; its sort is unchecked against measurements", "r²SCAN": -0.09, "HSE06": -0.13, "PBEsol": -0.24}, {"member": "NF3", "note": "1s of F in NF3, bonded to Al of the surface; counted from free NF3's F bonded to N; its own record has a doubt; its sort is unchecked against measurements. Its energy was slow to settle, probably as electrons drifted into a level that the hole pulls down, so every functional's value may include some or all of that transfer. Its values, but for PBEsol's, are from a second start, which stops sooner, with less transfer of electrons, and where a transfer is real the first may be the better.", "HSE06": -2.01, "PBEsol": -2.14}, {"member": "ClF3", "note": "1s of F in ClF3, bonded to Al of the surface; counted from free ClF3's F bonded to Cl (the one at 692.36 eV in r²SCAN, 1.71 Å from its heavy neighbour); its own record has a doubt; its sort is unchecked against measurements", "r²SCAN": -0.4, "HSE06": -0.36, "PBEsol": -0.49}, {"member": "XeF2", "note": "1s of F in XeF2, bonded to Xe, and to Al of the surface; counted from free XeF2's F bonded to Xe; its own record has a doubt; its sort is unchecked against measurements. Its energy was slow to settle, probably as electrons drifted into a level that the hole pulls down, so every functional's value may include some or all of that transfer. Its values, but for PBEsol's, are from a second start, which stops sooner, with less transfer of electrons, and where a transfer is real the first may be the better.", "HSE06": 1.45, "PBEsol": 1.22}]}, {"quantity": "shift from the substrate's own line, of a surface atom that the species has changed, in eV", "methods_and_checks": ["Plane-wave PAW DFT in VASP 6.6.1, as the difference of total energies with and without a core hole, corrected on a surface for the hole's periodic images. Each functional takes the same structure, which r²SCAN+rVV10 in our DFT code relaxed, mostly from a learned potential's proposal. Each element's binding energies are tied to one measured line, so the functionals' agreement on their size shows little, and it's their changes between members that test them. The runs have a frozen core, and on our test molecules r²SCAN's 2p shifts of Al, Si, P and S were on average 6 to 7% larger than all-electron PySCF's, by up to 0.6 eV, and some metals' were off by as large a share or more. A small shift whose initial- and final-state parts nearly cancel can be off by a larger one. A member with unlike atoms of an element gives the sort that its note names. Unless the quantity names an element, that atom can be of another element from one member to the next, as the one that binds comes first. Outside metals each face has its own zero, its vacuum level, so a change of binding energy between faces includes that of their potentials, and spectra wouldn't show it as it stands. Members can differ in their site and coverage, and their own records have the known errors."], "members": [{"member": "HF", "note": "2p3/2 of surface Al bonded to F and 4 O, and to F of the species; its sort is unchecked against measurements", "r²SCAN": 0.95, "HSE06": 0.94, "PBEsol": 0.87}, {"member": "NF3", "note": "2p3/2 of surface Al bonded to 4 O and F, and to F of the species; its own record has a doubt; its sort is unchecked against measurements", "r²SCAN": 0.89, "HSE06": 0.89, "PBEsol": 0.81}, {"member": "ClF3", "note": "2p3/2 of surface Al bonded to F and 4 O, and to F of the species; its own record has a doubt; its sort is unchecked against measurements", "r²SCAN": 0.62, "HSE06": 0.59, "PBEsol": 0.57}, {"member": "XeF2", "note": "2p3/2 of surface Al bonded to 4 O and F, and to F of the species; its sort is unchecked against measurements", "r²SCAN": 0.75, "HSE06": 0.72, "PBEsol": 0.69}], "agreement": {"margin": 0.1, "all methods": {"on_each_member's_sign": {"agree": 4, "disagree": 0}, "on_each_pair's_order": {"agree": 5, "disagree": 0, "too_close_to_tell": 1}}, "HSE06 against r²SCAN": {"on_each_member's_sign": {"agree": 4, "disagree": 0}, "on_each_pair's_order": {"agree": 5, "disagree": 0, "too_close_to_tell": 1}, "mean_difference": -0.0175, "mean_absolute_difference_as_percent_of_the_mean_size": 2.2, "mean_absolute_difference_in_changes_between_members_as_percent_of_their_mean_size": 9.7}, "PBEsol against r²SCAN": {"on_each_member's_sign": {"agree": 4, "disagree": 0}, "on_each_pair's_order": {"agree": 5, "disagree": 0, "too_close_to_tell": 1}, "mean_difference": -0.0675, "mean_absolute_difference_as_percent_of_the_mean_size": 8.4, "mean_absolute_difference_in_changes_between_members_as_percent_of_their_mean_size": 9.7}}}]}